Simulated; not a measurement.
{"formula": "ScMgAu2", "space_group": "Fm-3m", "property": "plasma frequency and Fermi velocity", "method": {"name": "r²SCAN", "program": "The DFT code and BoltzTraP2 26.3.1", "known_error": "In our tests on 28 metals, its plasma frequencies missed the measured ones by 13% in the median and were mostly too high, most of all in the magnets Fe and FeSn, at 1.7 and 2.6 times the measured."}, "notes": ["BoltzTraP2 interpolated the bands from 256 irreducible k-points. The sums over the Fermi surface are at 300 K, without spin–orbit coupling. The plasma frequency is Drude's, unscreened. All electrons are taken to have one mean free path λ, which isn't calculated. Correlations that make electrons heavier are left out."], "values": {"plasma_frequency_eV": 6.76, "rms_fermi_velocity_1e5_m_per_s": 8.31, "resistivity_times_mean_free_path_1e-16_ohm_m2": 9.22}, "structure": {"cell": {"a": 6.649}, "sites": [["Sc", "4a", 0, 0, 0], ["Mg", "4b", 0.5, 0.5, 0.5], ["Au", "8c", 0.25, 0.25, 0.25]], "relaxed_in": "r²SCAN", "starting_structure": "a calculated one from the Materials Project"}, "ground_state": {"method": "r²SCAN", "program": "dft", "energy_above_hull_meV_per_atom": 0, "magnetic_order": "none"}, "notes_on_the_results": {"notes": ["On their own k-mesh, these sums have 0.47 states per eV and atom at the Fermi level."]}, "run_times": {"this_property": ["r²SCAN single point with band energies, 5 runs (4 atoms, 9×9×9 k-mesh): from 7 s (bands at 45 k-points) to 12 s (bands at 320 k-points) on 4 vCPUs (AMD EPYC), summing to 48 s.", "BoltzTraP2, band interpolation and Boltzmann transport, 3 runs (4 atoms, 4 bands): from 11 s (104 irreducible k-points) to 14 s (45 irreducible k-points) on 4 vCPUs (Intel Xeon), summing to 37 s.", "Together these used 5.7 vCPU-minutes."]}}